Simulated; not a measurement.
{"formula": "ZrS3", "space_group": "P2_1/m", "property": "point defect", "of": {"defect": "P on S's site", "site": ["S", "2e", 0.0274, 0.25, 0.8285]}, "method": {"name": "r²SCAN+rVV10 supercell at one k-point, searched from several starting structures in PBEsol, corrected for its size, and set against HSE06's band edges", "program": "VASP 6.6.1, with our DFT code for the band edges and the permittivity, and pydefect 0.10.1 for the correction", "known_error": "Twenty-four acceptors' levels were 0.26 eV from measured ones on average, and mostly too deep; formation energies were 0.5 eV off for Schottky and Frenkel pairs, nearly all in halides, and a like calculation of neutral oxygen vacancies was 0.8 eV off."}, "notes": ["Charges from +3 to −1 were calculated, in a supercell of 48 atoms whose images lie 9.8 Å apart. There, at one mean-value k-point, away from Γ, VASP relaxed 16 defect structures with PBEsol, and then, with r²SCAN+rVV10, the best at each charge that the defect held. A relaxation stops, often at its first step in the second functional, once it is predicted to gain under 4 meV more in the first or 8 meV in the second, and that gain is counted. One that runs out of steps may have up to 50 meV left. The size correction (after Kumagai and Oba) uses a static permittivity of 6.0 to 15.4 by axis. Of three sites it is on the one that is lowest at a charge of −1, by 0.03 and 0.73 eV in PBEsol. Its other charges were started only there, and on another site its levels may differ.", "The remaining notes are on the crystal's structure and ground state.", "The gap in r²SCAN+rVV10 is typically 20 to 30% too narrow, by our tests."], "caution": "Some of these results are doubtful; see the notes after them.", "structure": {"cell": {"a": 5.147, "b": 3.637, "c": 9.014, "beta": 97.38}, "sites": [["Zr", "2e", 0.2153, 0.25, 0.3453], ["S", "2e", 0.0274, 0.25, 0.8285], ["S", "2e", 0.626, 0.25, 0.8317], ["S", "2e", 0.7375, 0.25, 0.4456]], "relaxed_in": "r²SCAN+rVV10", "starting_structure": "a calculated one from the Materials Project"}, "values": {"host_band_gap_eV": 1.98, "stable_charges": [3, 2, 1, 0, -1], "transition_levels": [{"charges": "+3/+2", "above_valence_band_eV": 0.2, "below_conduction_band_eV": 1.79}, {"charges": "+2/+1", "above_valence_band_eV": 0.48, "below_conduction_band_eV": 1.51}, {"charges": "+1/0", "above_valence_band_eV": 1.0, "below_conduction_band_eV": 0.98}, {"charges": "0/-1", "above_valence_band_eV": 1.26, "below_conduction_band_eV": 0.72}], "formation_energy_with_fermi_level_at_valence_band_top_eV": {"+3": -0.16, "+2": 0.04, "+1": 0.52, "0": 1.52, "-1": 2.79}, "formation_energy_with_fermi_level_in_mid_gap_eV": 1.51, "growth_for_these_energies": {"favours_the_defect": "most", "chemical_potentials_from_elements_at_0_K_eV": {"P": -0.15, "S": -0.37}, "in_equilibrium_with": ["solid ZrS₂ from the Materials Project", "solid ZrP₂S₆ from the Materials Project"]}, "unpaired_electrons": {"+3": 0, "+2": 1, "+1": 0, "0": 1, "-1": 0}, "capture_of_a_carrier": {"charge_before": -1, "captures": "hole", "zero_phonon_line_eV": 1.26, "relaxation_energy_eV": 0.27, "mean_phonon_energy_meV": 34, "huang_rhys_factor": 7.8, "classical_barrier_to_nonradiative_capture_eV": 0.93, "emission_peak_if_radiative_eV": 1.0, "emission_width_at_300_K_eV": 0.3}}, "ground_state": {"method": "r²SCAN+rVV10", "program": "our DFT code", "energy_above_hull_meV_per_atom": 0, "magnetic_order": "none"}, "notes_on_the_results": {"notes": ["Aligned by the mean electrostatic potential, HSE06's valence-band top lies 0.35 eV below r²SCAN+rVV10's, and its conduction-band bottom 0.19 eV above r²SCAN+rVV10's, whose gap is 1.44 eV with the supercell's settings. Unless it is said below, a deep level stays put while those edges move, so its depth changes by that edge's shift.", "At a charge of −1, it has 1 S at 2.13 Å and 2 Zr at 2.58 Å, where S had 1 S at 2.07 Å and 2 Zr at 2.61 Å. At a charge of 0, with one unpaired electron and 44% of the atoms' spin on one P, it has 1 S at 2.07 Å, where S had 1 S at 2.07 Å. At a charge of +1, it has 2 S at 2.09 to 2.18 Å, where S had 1 S at 2.07 Å, and lies 0.7 Å off the site, and one S atom has moved 0.8 Å towards the defect's site. At a charge of +2, with one unpaired electron and 41% of the atoms' spin on one P, it has 2 S at 2.05 to 2.13 Å, where S had 1 S at 2.07 Å, and lies 0.8 Å off the site, and one S atom has moved 0.7 Å towards the defect's site. At a charge of +3, it has 3 S at 2.08 to 2.23 Å, where S had 1 S at 2.07 Å, and lies 1.2 Å off the site, and one S atom has moved 0.7 Å towards the defect's site.", "At a charge of −1 the defect can capture a hole from the valence-band top, which frees 1.26 eV. The atoms then move, by 1.4 amu^½ Å in mass-weighted distance, and give 0.27 eV to phonons, so the emission peaks at 1.00 eV. Of that relaxation, 0.08 eV is the correction for the cell's size, mostly for the ions' polarisation beyond it. The motion and its forces are only those within the cell. By the forces that set off that motion, the phonons' mean energy is 34 meV, and so the Huang–Rhys factor is 7.8. That makes the band 0.22 eV wide at half its height in the cold, and 0.30 eV at 300 K. The two states' parabolas cross 0.93 eV up, which is the classical barrier to capture without light. Any error in HSE06's gap passes into these energies. Stiff modes rule the phonons' mean energy, so the Huang–Rhys factor is a lower bound. In our tests in GaN, this method's emission peaks were 0.15 to 0.9 eV too low.", "That near the valence-band top, and at so high a charge, (+3/+2) may not lie in the gap at all, given the error of the correction for the cell's size.", "With the Fermi level less than 0.05 eV above the valence-band top its energy is below zero, so it would form until it had pushed the Fermi level back.", "The level (+3/+2) lies inside r²SCAN's own valence band, and would leave the gap if it moved with that edge to HSE06's. Only the nearest neighbours are listed, so longer bonds may be left out."]}, "run_times": {"this_property": ["Our DFT code, r²SCAN single point, 2 runs (8 atoms): 8 s (60 k-points) and 21 s (210 k-points) on 4 vCPUs (Intel Xeon).", "Our DFT code, r²SCAN single point with band energies, 4 runs (8 atoms): from 9 s (60 k-points, bands at 125 k-points) to 20 s (120 k-points, bands at 4 k-points) on 4 vCPUs (Intel Xeon), summing to 58 s.", "Our DFT code, HSE06 single point with band energies (8 atoms, 96 k-points, bands at 3 k-points): 46 s on 16 vCPUs (AMD EPYC).", "Our DFT code, r²SCAN DFPT Γ-point phonons, permittivity and Born charges with their ground state (8 atoms, 96 k-points, 96-point k-mesh for the density and further k-points of its own for the field's response): 16 s on 16 vCPUs (AMD EPYC).", "pydefect, finite-size charge corrections, 18 runs: 1 to 2 s each on 4 vCPUs, summing to 32 s.", "Its runs, timed or not, include those on the perfect crystal, and any on an element, but not those behind its hull of competing phases."]}}